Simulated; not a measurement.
{"formula": "InTa7O19", "space_group": "P-6c2", "property": "dielectric response", "method": {"name": "r²SCAN perturbation theory, at 0 K", "program": "dft", "known_error": "In our tests against measurements, in r²SCAN, electronic permittivities over 5, in transition metals' compounds, were typically 16% too high (12 crystals), and static ones over 40 were from 6 to 130% too high, the largest worst (8, mostly measured at room temperature)."}, "notes": ["The indices and the reflectance, at normal incidence, hold well below the gap and above the vibrations, and the polarisability is by Clausius and Mossotti's relation. A single permittivity is a mean over directions, and the single index and the reflectance follow from the mean electronic permittivity. The principal indices are listed lowest first, and the birefringence is their spread.", "Tensors have x along a and y in the plane of a and b, and a Born tensor is that of the atom at its site's listed position, with a row for each direction of the field. An element's sites are numbered in the structure's order.", "The listed frequencies are harmonic, at Γ and transverse, with each degenerate set given once. Stability away from Γ wasn't calculated.", "The static permittivity is for a cell that keeps its shape, so it leaves out any part from a piezoelectric strain.", "The values leave out spin–orbit coupling.", "The remaining notes are on the crystal's structure and ground state.", "The gap in r²SCAN is typically 20 to 30% too narrow, by our tests."], "values": {"static_permittivity": 49.0, "electronic_permittivity": 5.21, "ionic_permittivity": 43.8, "refractive_index": 2.28, "principal_refractive_indices": [2.275, 2.275, 2.3], "birefringence": 0.025, "reflectance_below_the_gap": 0.153, "electronic_polarisability_Å3_per_formula_unit": 46.3, "static_permittivity_tensor": [[31.4, 0, 0], [0, 31.4, 0], [0, 0, 84.1]], "electronic_permittivity_tensor": [[5.18, 0, 0], [0, 5.18, 0], [0, 0, 5.29]], "born_charges_e": [{"site": "In", "mean": 4.0, "tensor": [[3.87, 0, 0], [0, 3.87, 0], [0, 0, 4.25]]}, {"site": "Ta1", "mean": 7.09, "tensor": [[6.42, 0, 0], [0, 6.42, 0], [0, 0, 8.44]]}, {"site": "Ta2", "mean": 7.26, "tensor": [[6.79, 0.13, -0.52], [0.14, 7.59, -0.2], [0.09, -0.36, 7.41]]}, {"site": "O1", "mean": -2.9, "tensor": [[-3.51, 0.18, 0], [-0.18, -3.51, 0], [0, 0, -1.68]]}, {"site": "O2", "mean": -2.9, "tensor": [[-3.65, -0.3, 0], [0.3, -3.65, 0], [0, 0, -1.4]]}, {"site": "O3", "mean": -2.84, "tensor": [[-1.1, -0.05, 0], [0.01, -1.26, 0], [0, 0, -6.15]]}, {"site": "O4", "mean": -2.9, "tensor": [[-1.24, -0.38, 0.73], [-0.33, -3.09, 0.83], [0.83, 1.05, -4.37]]}, {"site": "O5", "mean": -2.86, "tensor": [[-4.45, 1.34, -0.06], [1.44, -3.07, -0.03], [0.04, -0.11, -1.06]]}], "infrared_active_frequencies_cm-1": [38, 73, 86, 118, 143, 154, 158, 160, 174, 180, 194, 200, 219, 223, 250, 253, 264, 270, 286, 298, 305, 310, 336, 340, 353, 363, 408, 410, 482, 505, 513, 513, 531, 629, 644, 708, 710, 905, 907, 933], "permittivity_that_each_adds": [0.36, 0.0, 0.0, 20.0, 1.13, 4.63, 0.16, 1.01, 2.15, 0.38, 0.0, 0.02, 0.86, 0.51, 0.77, 3.21, 0.51, 2.63, 0.8, 0.0, 0.01, 0.21, 0.01, 0.47, 0.04, 0.05, 0.78, 0.19, 0.0, 0.36, 0.88, 0.75, 0.53, 0.07, 0.0, 0.11, 0.01, 0.06, 0.01, 0.12], "other_optical_frequencies_cm-1": [43, 56, 65, 75, 89, 89, 113, 124, 125, 151, 161, 166, 167, 169, 173, 178, 179, 208, 210, 211, 214, 219, 233, 237, 252, 253, 254, 284, 293, 296, 302, 303, 313, 323, 338, 340, 341, 355, 395, 396, 400, 415, 422, 460, 468, 482, 488, 489, 501, 518, 544, 546, 595, 644, 649, 650, 675, 678, 721, 721, 725, 816, 816, 937, 939, 996], "highest_polar_longitudinal_frequency_cm-1": 996}, "structure": {"cell": {"a": 6.19, "c": 20.011}, "sites": [["In", "2a", 0, 0, 0], ["Ta", "2c", "1/3", "2/3", 0], ["Ta", "12l", 0.0268, 0.3324, 0.1558], ["O", "4g", 0, 0, 0.1369], ["O", "4h", "1/3", "2/3", 0.1622], ["O", "6k", 0.0493, 0.301, 0.25], ["O", "12l", 0.0987, 0.3678, 0.0553], ["O", "12l", 0.4213, 0.0876, 0.6529]], "relaxed_in": "r²SCAN", "starting_structure": "a calculated one from the Materials Project"}, "ground_state": {"method": "r²SCAN", "program": "dft", "energy_above_hull_meV_per_atom": 32, "magnetic_order": "none"}, "notes_on_the_results": {"notes": ["Of the 43.8 that the ions add to the mean permittivity, 20.0 comes from the vibration at 118 cm⁻¹ (kinetic energy 57% O, 33% Ta and 11% In) and 4.63 from that at 154 cm⁻¹ (48% Ta and 46% O). The lowest vibration that adds 0.1 or more is at 38 cm⁻¹ (82% Ta and 18% O), and adds 0.36. The polar vibrations' mean frequency, weighted by what each adds and taken over inverse squares, is 140 cm⁻¹.", "The lowest optical vibration's kinetic energy is 82% Ta and 18% O, and the highest one's 96% O."]}, "run_times": {"this_property": ["r²SCAN DFPT Γ-point phonons, permittivity and Born charges with their ground state (54 atoms, 50 k-points, further k-points of its own for the field's response): 4.9 min on 16 vCPUs (AMD EPYC)."]}}